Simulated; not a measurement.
{"formula": "SrLaAgSeS2", "space_group": "Cmcm", "property": "Seebeck coefficient against doping and temperature", "of": {"carriers": "holes"}, "method": {"name": "Boltzmann equation at a constant relaxation time, on HSE06's bands with spin–orbit coupling, as our own script fitted them to its levels and r²SCAN's", "program": "The DFT code and BoltzTraP2 26.3.1", "known_error": "In our only tests with gaps over 1 eV in r²SCAN, on three oxides and TiCoSb, whose gaps reach 2.2 eV, it fell short of all 14 measured coefficients, typically by a third. Our checks add no k-points between the lines that a note describes, so a value can occasionally be off by several times what they show, above all where many bands cross near an edge, as in a supercell."}, "notes": ["Each mass is that of one parabolic band with as many holes and the same conductivity or Seebeck coefficient.", "The values without an axis are for grains of all orientations side by side.", "While one sign of carrier conducts, the coefficient depends on how the relaxation time changes with energy, and not on its length. The second set of values has scattering in proportion to the density of states, which in doped crystals missed measurements by more, nearly always falling short, and sometimes had the wrong sign.", "The highest power factor is sought among the dopings of 10¹⁷ to 10²¹ per cm³ that give the coefficient the carriers' own sign, and leave the Fermi level within 0.5 eV of the gap.", "Doping only moves the Fermi level in the static crystal's bands, which is crude at 10²¹ per cm³. Phonon drag and polarons are left out, and whether the crystal can be so doped or so heated isn't calculated.", "The remaining notes are on the crystal's structure and ground state.", "r²SCAN+rVV10 puts Cu's and Ag's filled d levels too high, so such a compound's gap is typically 0.6 to 1.1 eV too narrow, and can close."], "structure": {"cell": {"a": 4.162, "b": 13.539, "c": 11.029}, "sites": [["Ag", "4c", 0, 0.4778, 0.25], ["Sr", "4c", 0, 0.7649, 0.25], ["La", "4a", 0, 0, 0], ["Se", "4c", 0, 0.0979, 0.25], ["S", "8f", 0, 0.3621, 0.0721]], "relaxed_in": "r²SCAN+rVV10", "starting_structure": "a calculated one from the Open Quantum Materials Database"}, "values": {"net_doping_per_cm3": [1e+18, 1e+19, 1e+20, 1e+21], "seebeck_coefficient_microvolt_per_K": {"300 K": [527, 333, 168, 60], "600 K": [653, 456, 266, 110], "900 K": [718, 520, 325, 149]}, "seebeck_coefficient_with_scattering_by_density_of_states_microvolt_per_K": {"300 K": [444, 250, 88, 22], "600 K": [559, 362, 178, 51], "900 K": [630, 432, 240, 82]}, "seebeck_coefficient_by_axis_microvolt_per_K": {"a": {"300 K": [518, 324, 164, 65], "600 K": [656, 459, 272, 121], "900 K": [726, 528, 334, 158]}, "b": {"300 K": [540, 345, 171, 70], "600 K": [665, 467, 278, 139], "900 K": [743, 545, 351, 181]}, "c": {"300 K": [533, 339, 170, 52], "600 K": [647, 450, 258, 91], "900 K": [702, 504, 308, 127]}}, "conductivity_over_relaxation_time_1e18_per_ohm_m_s": {"300 K": [0.026, 0.25, 2.3, 18], "600 K": [0.02, 0.2, 2.0, 16], "900 K": [0.017, 0.17, 1.7, 14]}, "conductivity_over_relaxation_time_by_axis_1e18_per_ohm_m_s": {"a": {"300 K": [0.035, 0.35, 3.0, 24], "600 K": [0.027, 0.27, 2.6, 22], "900 K": [0.024, 0.24, 2.3, 21]}, "b": {"300 K": [0.0074, 0.074, 0.71, 5.1], "600 K": [0.0064, 0.063, 0.62, 5.4], "900 K": [0.0058, 0.058, 0.57, 5.4]}, "c": {"300 K": [0.034, 0.34, 3.2, 24], "600 K": [0.028, 0.28, 2.7, 20], "900 K": [0.022, 0.22, 2.1, 17]}}, "fermi_level_below_the_valence_band_top_eV": {"300 K": [-0.09, -0.03, 0.05, 0.19], "600 K": [-0.25, -0.13, -0.01, 0.17], "900 K": [-0.44, -0.27, -0.08, 0.14]}, "conductivity_mass_in_electron_masses": {"300 K": [1.1, 1.1, 1.2, 1.6], "600 K": [1.4, 1.4, 1.4, 1.8], "900 K": [1.6, 1.6, 1.7, 2.0]}, "seebeck_mass_in_electron_masses": {"300 K": [1.3, 1.3, 1.6, 2.0], "600 K": [1.7, 1.7, 1.8, 2.0], "900 K": [1.9, 1.9, 1.9, 2.0]}, "highest_power_factor_over_relaxation_time_1e10_W_per_m_K2_s": {"300 K": 7.8, "600 K": 20, "900 K": 32}, "doping_at_that_power_factor_per_cm3": {"300 K": 4e+20, "600 K": 6e+20, "900 K": 9e+20}, "seebeck_coefficient_at_that_power_factor_microvolt_per_K": {"300 K": 102, "600 K": 142, "900 K": 159}, "gap_of_these_bands_eV": 2.56}, "ground_state": {"method": "r²SCAN+rVV10", "program": "dft", "energy_above_hull_meV_per_atom": 67, "magnetic_order": "none"}, "notes_on_the_results": {"notes": ["The bands are r²SCAN's, corrected by a fit to HSE06's own levels at 36 k-points. Near the edges the fit misses a point that is left out of it by about 5 meV, on average.", "The bands have a gap of 2.56 eV, against a gap of 2.14 eV in r²SCAN with spin–orbit coupling. HSE06 places f bands only roughly, so these results would be unreliable if the narrow f bands of La lay near a band edge, which this calculation doesn't tell.", "Within 0.3 eV of their top, the valence bands have maxima at Γ (one valley), at Γ (one valley, 0.07 eV lower) and at Γ (one valley, 0.24 eV lower).", "The sums count the calculated bands' states within 1.2 eV of the band edges, with BoltzTraP2's limit on the Fermi function's argument (fd._FD_XMAX) set to 60. For the second set, our script finds the mean squared velocity at each energy in bins of 0.005 meV, on up to eight randomly shifted k-meshes.", "BoltzTraP2 interpolated the bands from 330 k-points that symmetry leaves distinct, and misses further points near the edges by about 1 meV. The crystal's lattice planes lie up to 11.0 Å apart, so each k-point near a band edge was put on a line of 12 across the zone, at right angles to those planes. As a check, the sums were repeated with lines of half as many, and with a Fourier series that is smoother from one line to the next, each time with other random shifts. That changes the given tables of Seebeck coefficients and conductivities by 5% or less, with a coefficient's size taken as at least 86 μV/K and at most 500."]}, "run_times": {"this_property": ["r²SCAN single point, 2 runs (12 atoms): 13 s (40 k-points) and 24 s (144 k-points) on 4 vCPUs (AMD EPYC).", "r²SCAN single point with band energies, 2 runs (12 atoms, 40 k-points): 13 s (bands at 8 k-points) and 32 s (bands at 52 k-points) on 4 vCPUs (AMD EPYC).", "r²SCAN+SOC single point with band energies, 6 runs (12 atoms, 40 k-points): from 6 s (bands at 6 k-points) to 36 s (bands at 25 k-points) on 16 vCPUs, summing to 2.3 min.", "Gaussian-process model of a hybrid's correction to the bands, 3 runs: 1 to 2 s each on 4 vCPUs (AMD EPYC), summing to 5 s.", "HSE06+SOC single point with band energies, 2 runs (12 atoms, 12 k-points, light settings): 93 s (bands at 18 k-points) and 4.9 min (bands at 12 k-points) on 16 vCPUs.", "r²SCAN+SOC single point with band energies, 2 runs (12 atoms, 40 k-points, bands at 99 k-points): 89 s to 1.9 min each on 16 vCPUs (Intel Xeon).", "BoltzTraP2, band interpolation and Boltzmann transport, 3 runs (12 atoms, 11 bands): from 15 s (330 irreducible k-points) to 19 s (215 irreducible k-points) on 4 vCPUs (Intel Xeon), summing to 50 s.", "BoltzTraP2, band interpolation and search for valleys (12 atoms, 11 bands, 138 irreducible k-points): 4 s on 4 vCPUs (Intel Xeon).", "Together these used 3.4 vCPU-hours."]}}